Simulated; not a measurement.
{"formula": "SrCaB12", "space_group": "P4/mmm", "property": "Bader charges", "method": {"name": "r²SCAN, with Bader's analysis of the density", "program": "our DFT code", "known_error": "In our tests on over 100 crystals, our DFT code's and VASP's mean charges of an element differed by 0.01 e in the median, and by about 0.3 e at most, in perchlorates, where our DFT code's match a calculation with all the electrons."}, "notes": ["A Bader charge is not an oxidation state: in a salt it's usually smaller, and in an alloy it also counts how the atoms share the space.", "Our own script averages the atoms' charges, and gives any maximum of the density on a bond between two like atoms of a non-metal or metalloid to those atoms.", "Electrons between the atoms, as in an electride, count as an atom's unless the density has a maximum there."], "caution": "The crystal's structure or ground state is in some doubt; see the notes after the results.", "values": {"mean_charges_e": {"Sr": 1.55, "Ca": 1.58, "B": -0.26}, "mean_basin_volumes_Å3": {"Sr": 16.6, "Ca": 13.2, "B": 9.5}}, "structure": {"cell": {"a": 4.163, "c": 8.326}, "sites": [["Sr", "1a", 0, 0, 0], ["Ca", "1b", 0, 0, 0.5], ["B", "2h", 0.5, 0.5, 0.1024], ["B", "2h", 0.5, 0.5, 0.3997], ["B", "8t", 0.2027, 0.5, 0.252]], "relaxed_in": "r²SCAN", "starting_structure": "a calculated one, made by putting other elements into a structure from the Materials Project or the Crystallography Open Database and relaxing it with the learned potential PET-OMat"}, "ground_state": {"method": "r²SCAN", "program": "our DFT code", "energy_above_hull_meV_per_atom": 0, "magnetic_order": "none"}, "notes_on_the_results": {"notes": ["The remaining notes are on the crystal's structure and ground state.", "The ground state's bands, in r²SCAN, touch or overlap only slightly, and that functional can close a real gap."]}, "run_times": {"this_property": ["Our DFT code, r²SCAN single point with Bader charges (14 atoms, 576 k-points): 19 s on 4 vCPUs (AMD EPYC)."]}}